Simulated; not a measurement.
{"series": "Grain boundaries in Os (hcp): twins by 180° about the boundary's normal", "what_changes": "the plane", "about": "These values are gathered from the members' own records, and the series may have further members that aren't given here. A pair of members is compared in the methods that have both. The methods disagree on it if two put it in opposite orders, each by more than any stated margin, and it's otherwise too close to tell if one is within that margin. Signs are counted likewise. A percentage is null where the mean size is within the margin. Agreement between methods doesn't show that they're right.", "quantities": [{"quantity": "the boundary's energy, in J/m²", "methods_and_checks": ["DFT at 0 K in the DFT code, on the lowest form that a search with potentials found, but for any that was set aside. r²SCAN relaxed it, and PBEsol and RPBE are single points, scaled to their own bulk volumes. The parted faces keep the boundary's repeat, with no larger reconstruction, and may keep part of the boundary. This sort missed its lab check, of clean boundaries in metals. The median of three of our higher-energy boundaries stood for a polycrystal. The energies were measured hot, and ours are at 0 K. Works of separation are unchecked."], "members": [{"member": "(10-11)[1-210] symmetric tilt boundary", "r²SCAN": 0.77, "PBEsol": 0.789, "RPBE": 0.704}, {"member": "(10-12)[1-210] symmetric tilt boundary", "r²SCAN": 1.31, "PBEsol": 1.334, "RPBE": 1.193}, {"member": "(11-21)[1-100] symmetric tilt boundary", "r²SCAN": 1.308, "PBEsol": 1.322, "RPBE": 1.193}, {"member": "(10-13)[1-210] symmetric tilt boundary", "r²SCAN": 0.932, "PBEsol": 0.952, "RPBE": 0.852}, {"member": "(11-22)[1-100] symmetric tilt boundary", "r²SCAN": 0.894, "PBEsol": 0.945, "RPBE": 0.831}, {"member": "(20-21)[1-210] symmetric tilt boundary", "r²SCAN": 1.27, "PBEsol": 1.322, "RPBE": 1.173}, {"member": "(11-23)[1-100] symmetric tilt boundary", "note": "With all its atoms free, the cleaved cell's thin grains or its second boundary changed, and r²SCAN's work of separation was 6.09 J/m². So the half of it around that boundary was held, which can leave the work a few per cent high.", "r²SCAN": 2.345, "PBEsol": 2.448, "RPBE": 2.164}, {"member": "(10-14)[1-210] symmetric tilt boundary", "r²SCAN": 2.233, "PBEsol": 2.314, "RPBE": 2.05}, {"member": "(20-23)[1-210] symmetric tilt boundary", "r²SCAN": 2.248, "PBEsol": 2.369, "RPBE": 2.082}, {"member": "Σ7 (21-30)[0001] symmetric tilt boundary", "r²SCAN": 2.336, "PBEsol": 2.471, "RPBE": 2.166}, {"member": "(21-31) twin boundary", "r²SCAN": 2.339, "PBEsol": 2.48, "RPBE": 2.168}, {"member": "(11-24)[1-100] symmetric tilt boundary", "r²SCAN": 2.412, "PBEsol": 2.555, "RPBE": 2.238}, {"member": "(21-32) twin boundary", "r²SCAN": 2.576, "PBEsol": 2.683, "RPBE": 2.364}, {"member": "(30-31)[1-210] symmetric tilt boundary", "r²SCAN": 2.16, "PBEsol": 2.241, "RPBE": 1.988}, {"member": "(21-33) twin boundary", "r²SCAN": 2.401, "PBEsol": 2.496, "RPBE": 2.206}, {"member": "(30-32)[1-210] symmetric tilt boundary", "r²SCAN": 2.095, "PBEsol": 2.168, "RPBE": 1.925}, {"member": "(21-34) twin boundary", "r²SCAN": 2.567, "PBEsol": 2.667, "RPBE": 2.351}, {"member": "(22-41)[1-100] symmetric tilt boundary", "r²SCAN": 2.394, "PBEsol": 2.472, "RPBE": 2.196}, {"member": "Σ13 (31-40)[0001] symmetric tilt boundary", "r²SCAN": 2.424, "PBEsol": 2.53, "RPBE": 2.226}, {"member": "(31-41) twin boundary", "r²SCAN": 2.504, "PBEsol": 2.624, "RPBE": 2.303}, {"member": "(30-34)[1-210] symmetric tilt boundary", "r²SCAN": 2.335, "PBEsol": 2.426, "RPBE": 2.15}, {"member": "(31-42) twin boundary", "r²SCAN": 2.588, "PBEsol": 2.713, "RPBE": 2.385}, {"member": "(22-43)[1-100] symmetric tilt boundary", "r²SCAN": 2.683, "PBEsol": 2.785, "RPBE": 2.468}, {"member": "(31-43) twin boundary", "r²SCAN": 2.638, "PBEsol": 2.755, "RPBE": 2.428}], "agreement": {"margin": 0.02, "all methods": {"on_each_member's_sign": {"agree": 24, "disagree": 0}, "on_each_pair's_order": {"agree": 255, "disagree": 0, "too_close_to_tell": 21}}, "PBEsol against r²SCAN": {"on_each_member's_sign": {"agree": 24, "disagree": 0}, "on_each_pair's_order": {"agree": 256, "disagree": 0, "too_close_to_tell": 20}, "mean_difference": 0.0875, "mean_absolute_difference_as_percent_of_the_mean_size": 4.2, "mean_absolute_difference_in_changes_between_members_as_percent_of_their_mean_size": 7.0}, "RPBE against r²SCAN": {"on_each_member's_sign": {"agree": 24, "disagree": 0}, "on_each_pair's_order": {"agree": 259, "disagree": 0, "too_close_to_tell": 17}, "mean_difference": -0.165, "mean_absolute_difference_as_percent_of_the_mean_size": 8.0, "mean_absolute_difference_in_changes_between_members_as_percent_of_their_mean_size": 8.1}}}, {"quantity": "the work of separation, in J/m²", "methods_and_checks": ["DFT at 0 K in the DFT code, on the lowest form that a search with potentials found, but for any that was set aside. r²SCAN relaxed it, and PBEsol and RPBE are single points, scaled to their own bulk volumes. The parted faces keep the boundary's repeat, with no larger reconstruction, and may keep part of the boundary. This sort missed its lab check, of clean boundaries in metals. The median of three of our higher-energy boundaries stood for a polycrystal. The energies were measured hot, and ours are at 0 K. Works of separation are unchecked."], "members": [{"member": "(10-11)[1-210] symmetric tilt boundary", "r²SCAN": 6.7, "PBEsol": 7.01, "RPBE": 5.8}, {"member": "(10-12)[1-210] symmetric tilt boundary", "r²SCAN": 6.47, "PBEsol": 6.87, "RPBE": 5.59}, {"member": "(11-21)[1-100] symmetric tilt boundary", "r²SCAN": 7.2, "PBEsol": 7.61, "RPBE": 6.25}, {"member": "(10-13)[1-210] symmetric tilt boundary", "r²SCAN": 6.88, "PBEsol": 7.29, "RPBE": 5.97}, {"member": "(11-22)[1-100] symmetric tilt boundary", "r²SCAN": 7.27, "PBEsol": 7.6, "RPBE": 6.29}, {"member": "(20-21)[1-210] symmetric tilt boundary", "r²SCAN": 6.41, "PBEsol": 6.71, "RPBE": 5.51}, {"member": "(11-23)[1-100] symmetric tilt boundary", "note": "With all its atoms free, the cleaved cell's thin grains or its second boundary changed, and r²SCAN's work of separation was 6.09 J/m². So the half of it around that boundary was held, which can leave the work a few per cent high.", "r²SCAN": 6.11, "PBEsol": 6.4, "RPBE": 5.22}, {"member": "(10-14)[1-210] symmetric tilt boundary", "r²SCAN": 5.38, "PBEsol": 5.72, "RPBE": 4.58}, {"member": "(20-23)[1-210] symmetric tilt boundary", "r²SCAN": 5.71, "PBEsol": 5.96, "RPBE": 4.86}, {"member": "Σ7 (21-30)[0001] symmetric tilt boundary", "r²SCAN": 6.14, "PBEsol": 6.48, "RPBE": 5.31}, {"member": "(21-31) twin boundary", "r²SCAN": 6.1, "PBEsol": 6.36, "RPBE": 5.19}, {"member": "(11-24)[1-100] symmetric tilt boundary", "r²SCAN": 5.92, "PBEsol": 6.2, "RPBE": 5.03}, {"member": "(21-32) twin boundary", "r²SCAN": 5.73, "PBEsol": 6.03, "RPBE": 4.89}, {"member": "(30-31)[1-210] symmetric tilt boundary", "r²SCAN": 5.54, "PBEsol": 5.82, "RPBE": 4.72}, {"member": "(21-33) twin boundary", "r²SCAN": 5.67, "PBEsol": 5.95, "RPBE": 4.83}, {"member": "(30-32)[1-210] symmetric tilt boundary", "r²SCAN": 5.7, "PBEsol": 6.0, "RPBE": 4.87}, {"member": "(21-34) twin boundary", "r²SCAN": 5.66, "PBEsol": 5.97, "RPBE": 4.83}, {"member": "(22-41)[1-100] symmetric tilt boundary", "r²SCAN": 6.37, "PBEsol": 6.69, "RPBE": 5.46}, {"member": "Σ13 (31-40)[0001] symmetric tilt boundary", "r²SCAN": 5.98, "PBEsol": 6.31, "RPBE": 5.12}, {"member": "(31-41) twin boundary", "r²SCAN": 5.79, "PBEsol": 6.06, "RPBE": 4.94}, {"member": "(30-34)[1-210] symmetric tilt boundary", "r²SCAN": 5.48, "PBEsol": 5.75, "RPBE": 4.66}, {"member": "(31-42) twin boundary", "r²SCAN": 5.67, "PBEsol": 5.94, "RPBE": 4.82}, {"member": "(22-43)[1-100] symmetric tilt boundary", "r²SCAN": 5.7, "PBEsol": 6.01, "RPBE": 4.86}, {"member": "(31-43) twin boundary", "r²SCAN": 5.5, "PBEsol": 5.77, "RPBE": 4.67}], "agreement": {"margin": 0.04, "all methods": {"on_each_member's_sign": {"agree": 24, "disagree": 0}, "on_each_pair's_order": {"agree": 249, "disagree": 0, "too_close_to_tell": 27}}, "PBEsol against r²SCAN": {"on_each_member's_sign": {"agree": 24, "disagree": 0}, "on_each_pair's_order": {"agree": 249, "disagree": 0, "too_close_to_tell": 27}, "mean_difference": 0.31, "mean_absolute_difference_as_percent_of_the_mean_size": 5.1, "mean_absolute_difference_in_changes_between_members_as_percent_of_their_mean_size": 8.2}, "RPBE against r²SCAN": {"on_each_member's_sign": {"agree": 24, "disagree": 0}, "on_each_pair's_order": {"agree": 251, "disagree": 0, "too_close_to_tell": 25}, "mean_difference": -0.867, "mean_absolute_difference_as_percent_of_the_mean_size": 14.3, "mean_absolute_difference_in_changes_between_members_as_percent_of_their_mean_size": 8.4}}}, {"quantity": "the excess volume, in Å³/Å²", "methods_and_checks": ["DFT at 0 K in the DFT code, on the lowest form that a search with potentials found, but for any that was set aside. r²SCAN relaxed it, and PBEsol and RPBE are single points, scaled to their own bulk volumes. The parted faces keep the boundary's repeat, with no larger reconstruction, and may keep part of the boundary. This sort missed its lab check, of clean boundaries in metals. The median of three of our higher-energy boundaries stood for a polycrystal. The energies were measured hot, and ours are at 0 K. Works of separation are unchecked."], "members": [{"member": "(10-11)[1-210] symmetric tilt boundary", "r²SCAN": 0.06}, {"member": "(10-12)[1-210] symmetric tilt boundary", "r²SCAN": 0.09}, {"member": "(11-21)[1-100] symmetric tilt boundary", "r²SCAN": 0.06}, {"member": "(10-13)[1-210] symmetric tilt boundary", "r²SCAN": 0.12}, {"member": "(11-22)[1-100] symmetric tilt boundary", "r²SCAN": 0.14}, {"member": "(20-21)[1-210] symmetric tilt boundary", "r²SCAN": 0.13}, {"member": "(11-23)[1-100] symmetric tilt boundary", "note": "With all its atoms free, the cleaved cell's thin grains or its second boundary changed, and r²SCAN's work of separation was 6.09 J/m². So the half of it around that boundary was held, which can leave the work a few per cent high.", "r²SCAN": 0.31}, {"member": "(10-14)[1-210] symmetric tilt boundary", "r²SCAN": 0.27}, {"member": "(20-23)[1-210] symmetric tilt boundary", "r²SCAN": 0.31}, {"member": "Σ7 (21-30)[0001] symmetric tilt boundary", "r²SCAN": 0.27}, {"member": "(21-31) twin boundary", "r²SCAN": 0.32}, {"member": "(11-24)[1-100] symmetric tilt boundary", "r²SCAN": 0.36}, {"member": "(21-32) twin boundary", "r²SCAN": 0.33}, {"member": "(30-31)[1-210] symmetric tilt boundary", "r²SCAN": 0.2}, {"member": "(21-33) twin boundary", "r²SCAN": 0.29}, {"member": "(30-32)[1-210] symmetric tilt boundary", "r²SCAN": 0.22}, {"member": "(21-34) twin boundary", "r²SCAN": 0.33}, {"member": "(22-41)[1-100] symmetric tilt boundary", "r²SCAN": 0.29}, {"member": "Σ13 (31-40)[0001] symmetric tilt boundary", "r²SCAN": 0.35}, {"member": "(31-41) twin boundary", "r²SCAN": 0.35}, {"member": "(30-34)[1-210] symmetric tilt boundary", "r²SCAN": 0.27}, {"member": "(31-42) twin boundary", "r²SCAN": 0.34}, {"member": "(22-43)[1-100] symmetric tilt boundary", "r²SCAN": 0.33}, {"member": "(31-43) twin boundary", "r²SCAN": 0.33}]}]}